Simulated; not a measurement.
{"formula": "Li4YSbO6", "space_group": "C2", "property": "effective masses", "method": {"name": "r²SCAN without spin–orbit coupling or phonons, as the bare bands' conductivity masses, averaged over each edge's carriers at 300 K", "program": "The DFT code and BoltzTraP2 26.3.1", "known_error": "We have no test on bands as narrow as its holes', whose masses depend strongly on the functional, and whose real carriers often hop as small polarons, while in our tests the electrons' masses of 12 semiconductors were 8% off HSE06's."}, "notes": ["A carrier's mass is the harmonic mean over directions.", "The distance to the next band is the least at one k-point, among the states within 0.1 eV of the edge.", "Coordinates of k are in the reciprocal axes of the conventional cell.", "The remaining notes are on the crystal's structure and ground state.", "The gap in r²SCAN is typically 20 to 30% too narrow, by our tests."], "values": {"electron_mass_mₑ": 0.54, "electron_masses_by_direction_mₑ": {"at 10° from [101]": 0.48, "along b": 0.49, "at 12° from [10−1]": 0.7}, "electron_density_of_states_mass_mₑ": 0.54, "effective_density_of_conduction_states_at_300_K_per_cm3": 1e+19, "conduction_bottom_at": "Γ", "distance_to_the_next_conduction_band_eV": 2.9, "hole_mass_mₑ": 4.1, "hole_masses_by_direction_mₑ": {"at 4° from [101]": 1.9, "at 6° from [10−1]": 8.7, "along b": 12}, "hole_density_of_states_mass_mₑ": 7.8, "effective_density_of_valence_states_at_300_K_per_cm3": 5.5e+20, "valence_top_at": "zone-boundary point k = (0, 1, 0)", "distance_to_the_next_valence_band_eV": 0.12}, "structure": {"cell": {"a": 5.394, "b": 9.614, "c": 5.199, "beta": 107.83}, "sites": [["Li", "2a", 0, 0, 0], ["Li", "2a", 0, 0.2812, 0], ["Li", "2a", 0, 0.6787, 0], ["Li", "2b", 0, 0.8153, 0.5], ["Y", "2b", 0, 0.4788, 0.5], ["Sb", "2b", 0, 0.1477, 0.5], ["O", "4c", 0.2158, 0, 0.734], ["O", "4c", 0.2202, 0.2964, 0.734], ["O", "4c", 0.2335, 0.1485, 0.2665]], "relaxed_in": "r²SCAN", "starting_structure": "a calculated one from the Open Quantum Materials Database"}, "ground_state": {"method": "r²SCAN", "program": "dft", "energy_above_hull_meV_per_atom": 45, "magnetic_order": "none"}, "run_times": {"this_property": ["r²SCAN single point with band energies, 5 runs (12 atoms, 80 k-points): from 4 s (bands at 260 k-points) to 12 s (bands at 130 k-points) on 16 vCPUs, summing to 38 s.", "BoltzTraP2, band interpolation and Boltzmann transport (12 atoms, 5 bands, 647 irreducible k-points): 10 s on 4 vCPUs (AMD EPYC).", "Together these used 11 vCPU-minutes."]}}